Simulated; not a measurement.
{"formula": "CuGa3P2Se2", "space_group": "P-4m2", "property": "relaxed structure and formation energy", "method": {"name": "r²SCAN", "program": "dft", "known_error": "On compounds other than oxides and halides in our tests, it missed measured formation enthalpies by 0.06 eV per atom and volumes by 1.6% on average. Its competing phases and elements may have used one too. Put on one zero, their energies agreed within 0.13 meV per atom in nine of ten, but about one magnetic run in fifty ended in another state."}, "notes": ["A learned potential took the relaxation's first steps, and DFT finished it. No distortion of lower symmetry was looked for, except any that an order of spins or orbitals brings, so the crystal may be unstable against one.", "The hull is built from a list of measured and predicted phases of these elements, in the same method. Most of those were relaxed by a learned potential and then loosely by DFT, which in a few left the potential's cell as it was.", "In our tests the cohesive energies of 22 transition metals missed by 0.4 eV per atom on average, and a compound carries its elements' errors in proportion.", "A label such as Ga1 counts that element's sites, in the structure's order.", "Our list of phases has no other structure of this formula, so none was compared.", "r²SCAN puts Cu's and Ag's filled d levels too high, so such a compound's gap is typically 0.6 to 1.1 eV too narrow, and can close."], "values": {"formation_energy_eV_per_atom": -0.542, "energy_above_hull_meV_per_atom": 8, "cohesive_energy_eV_per_atom": 3.57, "band_gap_eV": 0.85, "gap_is_direct": true, "least_direct_gap_eV": 0.85, "density_g_per_cm3": 4.87, "volume_Å3_per_atom": 21.01, "magnetic_order": "none", "dimensions_of_bonding": 3, "is_polar": false, "nearest_neighbours_Å": {"Ga–P": 2.36, "Cu–Se": 2.39}, "neighbours": {"Cu": "4 Se at 2.39 Å [CuSe₄ tetrahedron]", "Ga1": "4 P at 2.37 Å [GaP₄ tetrahedron]", "Ga2": "2 P at 2.36 Å and 2 Se at 2.44 Å [GaP₂Se₂ tetrahedron]", "P": "4 Ga (2 at 2.36 and 2 at 2.37 Å)", "Se": "2 Cu at 2.39 Å and 2 Ga at 2.44 Å"}, "shortest_distances_of_other_pairs_Å": {"Ga–Ga": 3.85, "Cu–Cu": 3.88, "Cu–Ga": 3.97}, "lowest_mixture_of_other_formulas": [{"formula": "GaP", "space_group": "F-43m", "share_of_atoms": 0.5, "formation_energy_eV_per_atom": -0.526, "structure_is_from": "the Materials Project"}, {"formula": "CuGaSe2", "space_group": "I-42d", "share_of_atoms": 0.5, "formation_energy_eV_per_atom": -0.575, "structure_is_from": "the Materials Project"}], "energy_above_that_mixture_meV_per_atom": 8}, "structure": {"cell": {"a": 3.884, "c": 11.143}, "sites": [["Cu", "1a", 0, 0, 0], ["Ga", "1d", 0, 0, 0.5], ["Ga", "2f", 0.5, 0.5, 0.2578], ["P", "2g", 0, 0.5, 0.3783], ["Se", "2g", 0, 0.5, 0.8745]], "relaxed_in": "r²SCAN", "before_relaxation": {"source": "a calculated one, made by putting other elements into a structure from the Materials Project or the Crystallography Open Database and relaxing it with the learned potential PET-OMat", "space_group": "P-4m2", "cell": {"a": 3.929, "c": 11.246}, "sites": [["Cu", "1a", 0, 0, 0], ["Ga", "1d", 0, 0, 0.5], ["Ga", "2f", 0.5, 0.5, 0.2581], ["P", "2g", 0, 0.5, 0.3783], ["Se", "2g", 0, 0.5, 0.8756]]}}, "notes_on_the_results": {"notes": ["Through its 4 Se, Cu shares corners with 4 Cu (Cu–Se–Cu 108°) and 8 Ga. Through its 4 P, Ga1 shares corners with 12 Ga (Ga–P–Ga 109 to 110°). Through its 2 P and 2 Se, Ga2 shares corners with 4 Cu and 8 Ga (Ga–P/Se–Ga 106 to 111°).", "The formation energy is relative to fcc Cu, α-Ga, black P (measured enthalpies usually start from red P or else from white P, which lies higher) and trigonal Se.", "No moments survive from a start with parallel spins.", "The band gap is direct, at Γ."]}, "run_times": {"relaxation_and_ground_state": ["r²SCAN single point, 2 runs (8 atoms): 10 s (50 k-points, spin-polarised) and 13 s (256 k-points) on 4 vCPUs (AMD EPYC).", "r²SCAN relaxation (8 atoms, 128 k-points, 5 steps): 17 s on 4 vCPUs (AMD EPYC).", "r²SCAN single point with band energies, 2 runs (8 atoms, 128 k-points): 9 s (bands at 13 k-points) and 21 s (bands at 102 k-points) on 4 vCPUs (AMD EPYC).", "Together these used 4.7 vCPU-minutes."]}}